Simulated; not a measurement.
{"formula": "SrHfO3", "space_group": "Cmcm", "property": "Seebeck coefficient against doping and temperature", "of": {"carriers": "electrons"}, "method": {"name": "Boltzmann equation at a constant relaxation time, on r²SCAN's bands with spin–orbit coupling", "program": "The DFT code and BoltzTraP2 26.3.1", "known_error": "In our only tests with gaps over 1 eV in r²SCAN, on three oxides and TiCoSb, whose gaps reach 2.2 eV, it fell short of all 14 measured coefficients, typically by a third. Our checks add no k-points between the lines that a note describes, so a value can occasionally be off by several times what they show, above all where many bands cross near an edge, as in a supercell."}, "notes": ["Each mass is that of one parabolic band with as many electrons and the same conductivity or Seebeck coefficient.", "The values without an axis are for grains of all orientations side by side.", "While one sign of carrier conducts, the coefficient depends on how the relaxation time changes with energy, and not on its length. The second set of values has scattering in proportion to the density of states, which in doped crystals missed measurements by more, nearly always falling short, and sometimes had the wrong sign.", "Doping only moves the Fermi level in the static crystal's bands, which is crude at 10²¹ per cm³. Phonon drag and polarons are left out, and whether the crystal can be so doped or so heated isn't calculated.", "The remaining notes are on the crystal's structure and ground state.", "The gap in r²SCAN is typically 20 to 30% too narrow, by our tests."], "structure": {"cell": {"a": 8.13, "b": 8.225, "c": 8.183}, "sites": [["Sr", "4c", 0, 0.0065, 0.25], ["Sr", "4c", 0, 0.51, 0.25], ["Hf", "8d", 0.25, 0.25, 0], ["O", "8e", 0.2143, 0, 0], ["O", "8f", 0, 0.2832, 0.0434], ["O", "8g", 0.2053, 0.746, 0.25]], "relaxed_in": "r²SCAN", "starting_structure": "a calculated one from the Materials Project"}, "values": {"net_doping_per_cm3": [1e+18, 1e+19, 1e+20, 1e+21], "seebeck_coefficient_microvolt_per_K": {"300 K": [-451, -258, -101, -41], "600 K": [-558, -362, -185, -82], "900 K": [-633, -436, -250, -117]}, "seebeck_coefficient_with_scattering_by_density_of_states_microvolt_per_K": {"300 K": [-400, -209, -56, -11], "600 K": [-488, -292, -113, -27], "900 K": [-545, -348, -162, -46]}, "seebeck_coefficient_by_axis_microvolt_per_K": {"a": {"300 K": [-449, -256, -113, -53], "600 K": [-589, -394, -225, -102], "900 K": [-683, -486, -300, -143]}, "b": {"300 K": [-451, -258, -99, -40], "600 K": [-554, -358, -179, -79], "900 K": [-626, -429, -243, -114]}, "c": {"300 K": [-452, -258, -100, -37], "600 K": [-554, -358, -179, -72], "900 K": [-624, -426, -240, -105]}}, "conductivity_over_relaxation_time_1e18_per_ohm_m_s": {"300 K": [0.046, 0.46, 4.4, 37], "600 K": [0.043, 0.43, 4.2, 37], "900 K": [0.041, 0.41, 4.0, 36]}, "conductivity_over_relaxation_time_by_axis_1e18_per_ohm_m_s": {"a": {"300 K": [0.015, 0.15, 1.4, 23], "600 K": [0.016, 0.16, 1.6, 24], "900 K": [0.018, 0.18, 1.9, 24]}, "b": {"300 K": [0.061, 0.6, 5.8, 43], "600 K": [0.057, 0.56, 5.4, 43], "900 K": [0.052, 0.52, 5.0, 42]}, "c": {"300 K": [0.062, 0.62, 5.9, 44], "600 K": [0.058, 0.58, 5.6, 43], "900 K": [0.053, 0.53, 5.1, 41]}}, "fermi_level_above_the_conduction_band_bottom_eV": {"300 K": [-0.07, -0.01, 0.1, 0.35], "600 K": [-0.2, -0.08, 0.07, 0.34], "900 K": [-0.36, -0.18, 0.02, 0.32]}, "conductivity_mass_in_electron_masses": {"300 K": [0.61, 0.62, 0.64, 0.76], "600 K": [0.65, 0.65, 0.67, 0.77], "900 K": [0.69, 0.69, 0.7, 0.79]}, "seebeck_mass_in_electron_masses": {"300 K": [0.72, 0.72, 0.78, 1.4], "600 K": [0.83, 0.83, 0.91, 1.4], "900 K": [0.98, 0.99, 1.1, 1.5]}, "highest_power_factor_over_relaxation_time_1e10_W_per_m_K2_s": {"300 K": 6.3, "600 K": 24, "900 K": 49}, "doping_at_that_power_factor_per_cm3": {"300 K": 1e+21, "600 K": 1e+21, "900 K": 1e+21}, "seebeck_coefficient_at_that_power_factor_microvolt_per_K": {"300 K": -41, "600 K": -82, "900 K": -117}, "with_a_coefficient_of_at_least_100_microvolt_per_K": {"highest_power_factor_over_relaxation_time_1e10_W_per_m_K2_s": {"300 K": 4.4, "600 K": 22}, "doping_at_that_power_factor_per_cm3": {"300 K": 1e+20, "600 K": 6e+20}, "seebeck_coefficient_at_that_power_factor_microvolt_per_K": {"300 K": -103, "600 K": -100}}, "gap_of_these_bands_eV": 4.54}, "ground_state": {"method": "r²SCAN", "program": "dft", "energy_above_hull_meV_per_atom": 0, "magnetic_order": "none"}, "notes_on_the_results": {"notes": ["The bands have a gap of 4.54 eV, against a gap of 4.58 eV without spin–orbit coupling.", "Within 0.3 eV of their bottom, the conduction bands have minima at Γ (one valley) and at Γ (one valley, 0.16 eV higher).", "The sums count the calculated bands' states within 1.2 eV of the band edges, with BoltzTraP2's limit on the Fermi function's argument (fd._FD_XMAX) set to 60. For the second set, our script finds the mean squared velocity at each energy in bins of 0.005 meV, on up to eight randomly shifted k-meshes.", "BoltzTraP2 interpolated the bands from 523 k-points that symmetry leaves distinct, and misses further points near the edges by about 1 meV. The crystal's lattice planes lie up to 8.2 Å apart, so each k-point near a band edge was put on a line of 12 across the zone, at right angles to those planes. As a check, the sums were repeated with lines of half as many, and with a Fourier series that is smoother from one line to the next, each time with other random shifts. That changes the given tables of Seebeck coefficients and conductivities by 2% or less, with a coefficient's size taken as at least 86 μV/K and at most 500.", "The highest power factor is sought among the dopings of 10¹⁷ to 10²¹ per cm³ that give the coefficient the carriers' own sign, and leave the Fermi level within 0.5 eV of the gap. At 300, 600 and 900 K it is still rising at one of those limits. At 300 and 600 K its coefficient is under 100 μV/K in size, so the carriers' own conduction of heat would leave a poor thermoelectric."]}, "run_times": {"this_property": ["r²SCAN+SOC single point with band energies, 5 runs (20 atoms, 32 k-points): from 34 s (bands at 36 k-points) to 2.7 min (bands at 174 k-points) on 16 vCPUs, summing to 7.9 min.", "BoltzTraP2, band interpolation and Boltzmann transport, 3 runs (20 atoms, 19 bands): from 32 s (357 irreducible k-points) to 36 s (523 irreducible k-points) on 4 vCPUs (AMD EPYC), summing to 1.7 min.", "BoltzTraP2, band interpolation and search for valleys (20 atoms, 19 bands, 180 irreducible k-points): 3 s on 4 vCPUs (AMD EPYC).", "Together these used 2.2 vCPU-hours."]}}